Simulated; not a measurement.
{"formula": "Mn2FeSi", "space_group": "Pmmm", "property": "orbital make-up of the electronic states", "method": {"name": "r²SCAN, with Löwdin's projections of the states", "program": "our DFT code", "known_error": "In our tests on 61 crystals, our DFT code and VASP agreed within 0.05 eV on a centre and 1 point on a share nine times in ten, but another choice of orbitals often changes a share by 10 to 60% of itself, and typically moves a centre by 0.1 eV, or by 0.3 for an early metal's d and 0.7 for a metal's p."}, "notes": ["Our DFT code projects the states on free atoms' orbitals, made orthogonal by Löwdin's method, and our own script averages over energy, so counts and shares are approximate.", "A shell's centre is the mean energy of the middle 80% of its filled states, over all its element's atoms, and its marks are the means around their 10% and 90% points. Its count includes its share of the bonds, so a formally empty shell has one too.", "Energies are from the Fermi level, and states are counted down to −12 eV, or −17 for Si 3p. A shell may have gaps between its marks, so its centre is a mean and needn't be a level. Weight in a distant band can pull a mark far out, and the centre too.", "Densities of states are of both spins, and are converged to about 5%, except beside narrow peaks and in dips. Those at the Fermi level are averaged over about 0.1 eV, so beside a steep edge they take in its tail.", "The rest of the states lies in shells that aren't named, such as most elements' outer s, or in no orbital, as between the atoms. Most metals' empty p shells aren't projected on, so their neighbours' counts and shares take in part of that weight.", "The remaining notes are on the crystal's structure and ground state.", "r²SCAN puts the magnetic metals Cr, Fe and Co too low in energy beside many of their compounds, so one that has been made can seem unstable, most of all where that element is among its competing phases.", "r²SCAN can give a metal moments that are too large, or that the real one lacks, and can choose the wrong order.", "r²SCAN's large moments on Mn made several metals' volumes over 5% too large in our tests."], "caution": "The crystal's structure or ground state is in some doubt; see the notes after the results.", "values": {"filled_shells": {"Mn 3d": {"electrons_per_atom": 5.8, "centre_eV": -2.7, "lower_mark_eV": -4.8, "upper_mark_eV": -0.9}, "Fe 3d": {"electrons_per_atom": 6.8, "centre_eV": -2.51, "lower_mark_eV": -4.6, "upper_mark_eV": -0.9}, "Si 3p": {"electrons_per_atom": 3.3, "centre_eV": -4.33, "lower_mark_eV": -6.6, "upper_mark_eV": -1.2}}, "states_at_the_fermi_level_per_eV_per_atom": 0.47, "mean_states_per_eV_per_atom_in_ranges_from_the_fermi_level": {"−1.5 to 0 eV": 0.77, "−0.3 to 0 eV": 0.5, "0 to 0.3 eV": 0.56, "0 to 1.5 eV": 0.7}, "shares_at_the_fermi_level_percent": {"Mn 3d": 51, "Fe 3d": 30, "Si 3p": 9, "the rest": 10}, "states_at_the_fermi_level_per_eV_per_atom_of_its_element": {"Mn 3d": 0.48, "Fe 3d": 0.56, "Si 3p": 0.18}}, "structure": {"cell": {"a": 3.627, "b": 3.794, "c": 3.528}, "sites": [["Mn", "1a", 0, 0, 0], ["Mn", "1f", 0.5, 0.5, 0], ["Fe", "1d", 0.5, 0, 0.5], ["Si", "1g", 0, 0.5, 0.5]], "relaxed_in": "r²SCAN", "starting_structure": "a calculated one from the Alexandria database"}, "ground_state": {"method": "r²SCAN", "program": "our DFT code", "energy_above_hull_meV_per_atom": 52, "magnetic_order": "antiferromagnetic"}, "notes_on_the_results": {"notes": ["Within 1.5 eV of the Fermi level the density of states, per eV and atom and averaged over about 0.1 eV, is highest (1.29) at the lower end of that range. Within 1.5 eV of the Fermi level it is lowest (0.39) at −0.35 eV.", "The remaining notes are on the crystal's structure and ground state.", "The crystal's relaxation moved far from the starting structure.", "In its magnetic order, a distortion shifts atoms by up to 0.07 Å, which is averaged out in the structure that is given."]}, "run_times": {"this_property": ["Our DFT code, r²SCAN single point with density of states (8 atoms, 500 k-points, 3,078-point k-mesh for the density of states, spin-polarised): 46 s on 16 vCPUs (AMD EPYC)."]}}